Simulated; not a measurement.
{"formula": "La2ZnO4", "space_group": "Pnma", "property": "lattice thermal conductivity", "of": {"temperature_K": 300}, "method": {"name": "the phonons' Boltzmann equation with three-phonon, four-phonon and isotope scattering, and wave-like tunnelling between branches, on forces from r²SCAN", "program": "The DFT code, phono3py 4.13 and FourPhonon 1.3, with our own scripts for the force constants", "known_error": "In our test of r²SCAN near 300 K on 44 crystals that are bonded in three dimensions, it lay typically 13% above single crystals' measured values and 50% above polycrystals', and one in ten was off by a factor of 2."}, "notes": ["The crystal is taken as perfectly ordered, and any mixing of its elements on one kind of site, as in a solid solution, would usually lower the conductivity, and greatly if their masses differ widely.", "The conductivity is a mean over directions, for the perfect lattice as it is at 0 K, whether or not that survives to this temperature.", "The force constants were fitted to the forces in 50 randomly displaced supercells, with Born charges found by perturbation theory with r²SCAN.", "The strongest bonds set the cubic forces' share, which says little of a loosely held atom.", "The carriers' medians are weighted by the heat that each mode carries, and that of the free path needn't be the product of the other two. These medians follow whichever modes still carry the heat, so more scattering can raise them.", "Branches are counted from the lowest at each wavevector.", "The phonons' mesh has 275 wavevectors, and a listed mode's share of the heat is that of all its equivalent wavevectors together. The modes nearest Γ also stand for the longer waves that the mesh misses, so their shares, and those of the lowest frequencies, depend on the mesh.", "Tunnelling between branches is in the conductivity, and is left out of the shares of the heat and of the medians.", "The grains' walls are taken to scatter every phonon. The values by axis within one grain have the bulk crystal's tunnelling.", "An element's sites are numbered in the order in which the structure lists them.", "Wavevectors q are in the reciprocal axes of the conventional cell.", "The remaining notes are on the crystal's structure and ground state.", "The gap in r²SCAN is typically 20 to 30% too narrow, by our tests."], "structure": {"cell": {"a": 11.389, "b": 3.835, "c": 11.044}, "sites": [["La", "4c", 0.0972, 0.25, 0.1935], ["La", "4c", 0.113, 0.25, 0.5931], ["Zn", "4c", 0.1896, 0.25, 0.8838], ["O", "4c", 0.0177, 0.25, 0.3932], ["O", "4c", 0.0339, 0.25, 0.8268], ["O", "4c", 0.2535, 0.25, 0.0368], ["O", "4c", 0.2799, 0.25, 0.7403]], "relaxed_in": "r²SCAN", "starting_structure": "a calculated one from the Materials Project"}, "values": {"conductivity_W_per_m_K": 3.7, "conductivity_by_axis_W_per_m_K": {"a": 3.8, "b": 4.6, "c": 2.7}, "isotopically_pure_conductivity_W_per_m_K": 3.7, "conductivity_in_100_nm_grains_W_per_m_K": 2.4, "conductivity_by_axis_within_one_100_nm_grain_W_per_m_K": {"a": 2.2, "b": 3.2, "c": 1.6}, "frequency_below_which_heat_is_carried_in_100_nm_grains_cm-1": {"50%": 55, "90%": 162}, "percent_of_heat_by_the_lowest_three_branches_in_100_nm_grains": 51, "lattice_thermal_diffusivity_mm2_per_s": 1.8, "isochoric_heat_capacity_MJ_per_m3_K": 2.03, "heat_carriers": {"median_free_path_nm": 53, "median_speed_km_per_s": 2.3, "median_lifetime_ps": 20, "percent_of_heat_capacity_that_carries_half_the_heat": 0.49}, "frequency_below_which_heat_is_carried_cm-1": {"50%": 40, "90%": 121}, "percent_of_heat_by_frequency_cm-1": {"0 to 20": 16, "20 to 40": 32, "40 to 60": 22, "60 to 80": 11, "80 to 100": 4, "100 to 120": 4, "120 to 140": 2, "140 to 160": 2, "160 to 180": 1, "180 to 200": 1, "over 200": 4}, "percent_of_heat_by_branch": {"1": 28, "2": 27, "3": 14, "4": 5, "5": 2, "6": 2, "7 to 84": 23}, "modes_that_carry_the_most_heat": [{"branch": 2, "at": "q = (1/5, 1/11, 0)", "equivalent_wavevectors": 4, "frequency_cm-1": 28, "speed_km_per_s": 2.8, "lifetime_ps": 72, "percent_of_heat": 3.6}, {"branch": 1, "at": "q = (1/5, 0, 0)", "equivalent_wavevectors": 2, "frequency_cm-1": 15, "speed_km_per_s": 2.6, "lifetime_ps": 180, "percent_of_heat": 3.5}, {"branch": 3, "at": "q = (1/5, 0, 0)", "equivalent_wavevectors": 2, "frequency_cm-1": 32, "speed_km_per_s": 5.3, "lifetime_ps": 38, "percent_of_heat": 3.1}, {"branch": 1, "at": "q = (1/5, 0, 1/5)", "equivalent_wavevectors": 4, "frequency_cm-1": 19, "speed_km_per_s": 2.3, "lifetime_ps": 110, "percent_of_heat": 3.1}, {"branch": 2, "at": "q = (0, 1/11, 0)", "equivalent_wavevectors": 2, "frequency_cm-1": 21, "speed_km_per_s": 2.7, "lifetime_ps": 86, "percent_of_heat": 2.7}, {"branch": 1, "at": "q = (0, 0, 1/5)", "equivalent_wavevectors": 2, "frequency_cm-1": 12, "speed_km_per_s": 2.1, "lifetime_ps": 200, "percent_of_heat": 2.6}, {"branch": 2, "at": "q = (1/5, 0, 0)", "equivalent_wavevectors": 2, "frequency_cm-1": 17, "speed_km_per_s": 2.9, "lifetime_ps": 100, "percent_of_heat": 2.5}, {"branch": 1, "at": "q = (1/5, 1/11, 1/5)", "equivalent_wavevectors": 8, "frequency_cm-1": 28, "speed_km_per_s": 2.4, "lifetime_ps": 37, "percent_of_heat": 2.4}], "heat_capacity_weighted_anharmonic_linewidth_percent_of_frequency": 3.4, "cubic_forces_at_classical_thermal_displacements_percent_of_harmonic": 17, "four_phonon_percent_of_heat_carrying_phonons_scattering": 7, "tunnelling_percent_of_conductivity": 10}, "ground_state": {"method": "r²SCAN", "program": "dft", "energy_above_hull_meV_per_atom": 37, "magnetic_order": "none"}, "notes_on_the_results": {"notes": ["The conductivity would be 7% higher without four-phonon scattering, and unchanged in the relaxation-time approximation.", "Our own correction for the longest sound waves, which phono3py's mesh samples poorly, gives 15% of the conductivity.", "Tunnelling isn't calculated again for the mean values without four-phonon scattering, with one isotope of each element and in grains, but is held at 0.37 W/(m K).", "By the fitted force constants, the lowest optical mode at Γ is 50 cm⁻¹, with 52% of its kinetic energy on La (52% on La1) and 39% on Zn; and the lowest mode of the waves that double the cell, at q = (0, 0, 1/2), is 31 cm⁻¹, moving the atoms mostly along b, with 72% of its kinetic energy on La (38% on La1 and 34% on La2), 15% on O and 13% on Zn. Under 40 cm⁻¹ the fit can be off by tens of cm⁻¹, and can hide a weak instability.", "A separate calculation of its harmonic spectrum, by frozen waves, found no imaginary mode at its own wavevectors."]}, "run_times": {"this_property": ["Drawing of randomly displaced supercells: 2 s on 4 vCPUs (AMD EPYC).", "r²SCAN single point, 48 runs: from 11 s (84 atoms, 2 k-points) to 76 s (140 atoms, 2×2×2 k-mesh) on 16 vCPUs (AMD EPYC), summing to 19 min.", "r²SCAN single point, 6 runs (112 atoms, 1 k-point): 38 to 40 s each on 4 vCPUs (AMD EPYC), summing to 4.0 min.", "r²SCAN DFPT permittivity and Born charges with their ground state (28 atoms, 20 k-points, further k-points of its own for the field's response): 2.1 min on 4 vCPUs (Intel Xeon 6975P-C).", "phono3py and FourPhonon, phonon Boltzmann transport with three-phonon scattering and randomly sampled four-phonon processes, after a fit of force constants to given forces (28 atoms, 275 three-phonon q-points): 6.5 min on 16 vCPUs (AMD EPYC).", "Together these used 7.3 vCPU-hours."]}}